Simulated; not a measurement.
{"formula": "Mg3IrPd2In3", "space_group": "P-62m", "property": "optical response and colour of a metal", "method": {"name": "r²SCAN", "program": "dft", "known_error": "In our tests on 21 metals, its reflectance near 633 nm missed the measured one by 4 percentage points in the median, but by 19 to 28 in copper, TiN and AuAl₂, and in an earlier test by 38 in VN."}, "notes": ["The spectrum is that of independent particles, without local fields or spin–orbit coupling. The free electrons' damping isn't calculated, but taken as 0.1 eV. The transitions between bands are smeared by 0.1 eV, and their lifetimes, which would smooth peaks and dips, are left out.", "A reflectance is a flat surface's at normal incidence, and the colour is that of its mirror reflection in daylight. They and ε are means over polarisations. The film is free-standing and has that mean ε, and the sunlight is AM1.5G. The sphere is far smaller than the wavelength, and a value for a range is a mean over photon energy.", "The lowest plasmon is taken as the first energy at which ε₁ rises through zero with an ε₂ under 2, or under 5 if that zero is sharp. The strongest peak of energy loss can lie far higher. Over 8 eV ε₁ often grazes zero, so the plasmon can be many eV wide, and another zero could have counted. Its energy hasn't been tested against measurement."], "values": {"unscreened_plasma_energy_of_free_electrons_eV": 4.72, "least_unscreened_plasma_energy_over_polarisations_eV": 4.45, "polarisation_of_plasmon_and_onset": "none, as they are those of the mean ε", "lowest_plasmon_eV": 12.39, "interband_onset_eV": null, "reflectance_percent": {"450 nm": 49, "550 nm": 57, "633 nm": 67, "650 nm": 69}, "permittivity_at_633_nm": {"ε1": -9.7, "ε2": 14}, "interband_ε2": {"0.5 eV": 64, "0.75 eV": 45, "1 eV": 36, "1.25 eV": 24, "1.5 eV": 25, "2 eV": 13, "3 eV": 10, "5 eV": 6.0}, "plasmonic_quality_−ε1/ε2_at_633_nm": 0.72, "colour_CIELAB": {"L*": 81, "a*": 3, "b*": 9, "C*": 10}, "sunlight_absorbed_by_an_opaque_piece_percent": 34, "daylight_through_a_10_nm_film_percent": 33, "width_of_hyperbolic_range_eV": 0.0, "absorption_of_a_small_sphere_in_water_um2_per_um3": {"400 to 700 nm": 22, "700 to 1350 nm": 4.3}, "mean_interband_ε2_from_800_to_2500_nm": 36}, "structure": {"cell": {"a": 7.658, "c": 3.276}, "sites": [["Mg", "3f", 0.383, 0, 0], ["Ir", "1a", 0, 0, 0], ["Pd", "2d", "1/3", "2/3", 0.5], ["In", "3g", 0.7147, 0, 0.5]], "relaxed_in": "r²SCAN", "starting_structure": "a calculated one from the Alexandria database"}, "ground_state": {"method": "r²SCAN", "program": "dft", "energy_above_hull_meV_per_atom": 57, "magnetic_order": "none"}, "notes_on_the_results": {"notes": ["The free electrons' plasma energy is 4.72 eV (4.9 across c and 4.4 along c). With the transitions between bands, the lowest plasmon lies at 12.39 eV, where the mean ε₁ rises through zero and ε₂, with the free electrons' part, is 1.2.", "The mean ε₂ of the transitions between bands is already over 1 at 0.3 eV, the lowest energy that is looked at, so no onset is given. A clear window, in which it stays under 1 just above the plasmon, is looked for only where the plasmon lies under 5 eV.", "At 633 nm, by axis, ε is −12 + 10i across c and −5.5 + 20i along c. Depending on the polarisation, it reflects 71% across c and 59% along c, a contrast of 12 points.", "The absorption of a small sphere of it in water has no strong, clear peak between 0.5 and 5 eV, but rises to 88 μm² per μm³ by 5 eV. The sphere's plasmon needs ε₁ near −3.5 and a small ε₂.", "From 3.07 eV to 3.26 eV, ε₁ is negative for one polarisation and positive for another, and that is the widest of several such stretches. But to count as hyperbolic it has to be larger in size than ε₂ in both, and no such range is 0.05 eV wide. Within that stretch it comes nearest at 3.16 eV, where ε is 0.34 + 10i across c and −4.3 + 10i along c."]}, "run_times": {"this_property": ["r²SCAN single point with independent-particle optics (9 atoms, 468 k-points, 127 bands, k·p interpolation between the k-points): 1.9 min on 4 vCPUs (AMD EPYC)."]}}